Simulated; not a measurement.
{"formula": "TaCu3Po2Se2", "space_group": "Cmm2", "property": "spin–orbit splittings at the band edges", "method": {"name": "r²SCAN with spin–orbit coupling", "program": "dft", "known_error": "In our tests on 11 semiconductors with no atom heavier than tellurium, r²SCAN's split-off energies were typically 5% under the measured ones (in Carrier and Wei, arXiv:cond-mat/0403409), while its gaps are usually too narrow, and its spin splittings have had only one test against measurement (Sakano et al., arXiv:1205.3005)."}, "notes": ["The bands, and so the gap, were made self-consistent with spin–orbit coupling, with no atom moved.", "Coordinates of k are in the reciprocal axes of the conventional cell.", "The remaining notes are on the crystal's structure and ground state.", "Nearly all the compounds of Po from which the hull is built are copies of like elements' compounds, so a missing competing phase is likelier than usual.", "Without spin–orbit coupling, the gap in r²SCAN+rVV10 of a compound of Pb, Bi or Po can be far wider than the real one, as it is in PbTe and Bi₂Te₃.", "With spin–orbit coupling a gap in r²SCAN+rVV10 is usually too narrow, so it needn't be nearer the real one than the gap without."], "caution": "Some of these results are doubtful; see the notes after them.", "values": {"r²SCAN_gap_without_the_coupling_eV": 1.09, "r²SCAN_gap_with_the_coupling_eV": 0.84, "valence_top_at": "near k = (0.03, 0.99, 0.5)", "conduction_bottom_at": "near k = (0.04, 0, 0.5)", "valence_spin_splitting_meV": 21, "valence_spin_splitting_coefficient_α_eV_Å": 0.53, "conduction_spin_splitting_meV": 31, "conduction_spin_splitting_coefficient_α_eV_Å": 0.49}, "structure": {"cell": {"a": 8.184, "b": 8.364, "c": 5.782}, "sites": [["Ta", "2a", 0, 0, 0], ["Cu", "2a", 0, 0, 0.4921], ["Cu", "4c", 0.25, 0.25, 0.0182], ["Po", "4d", 0.2756, 0, 0.7311], ["Se", "4e", 0, 0.2378, 0.2469]], "relaxed_in": "r²SCAN+rVV10", "starting_structure": "a guess, made by putting other elements into another crystal's structure, with its cell estimated from like compounds, by learned potentials and a fit to DFT's volumes"}, "ground_state": {"method": "r²SCAN+rVV10", "program": "dft", "energy_above_hull_meV_per_atom": 59, "magnetic_order": "none"}, "notes_on_the_results": {"notes": ["Without the coupling, the valence edge at the zone-boundary point k = (0, 1, 0.5) has three levels within 379 meV. With it, the second pair of levels there lies 485 meV lower than the first, and the third 752 meV lower. The closest fit to one threefold level has a split-off energy of 560 meV, with the reverse of the coupling's sign in p orbitals. That doesn't count as a value, since levels so far apart may be unrelated, and fit by chance.", "Without the coupling, the conduction edge isn't a threefold level that lies clear of the other bands, so it gets no split-off energy.", "Spins at the valence edge: the band's two branches lie 21 meV apart. The edge lies 0.020 Å⁻¹ from the zone-boundary point k = (0, 1, 0.5), where time reversal makes them meet, and 5.1 meV higher than the band there. Near that point they part by 2αk, with a linear coefficient α of 0.53 eV Å along [1 0 0], 0.33 along [0 1 0], and next to nothing at right angles to both. The spins keep mostly to one axis, along [1 0 0]. Their component along it makes up 97% of their squared length, with each direction of k weighted by its splitting squared. But the spin–orbit field that splits the branches keeps less to one axis than the spins do, since they follow it more fully along some axes than along others. The field's share, which is the largest α² over the sum of α² along α's three principal axes, is 72%, and counts as the overall share. Rashba's pattern makes up 66% of the spins' squared length, with the same weights.", "Spins at the conduction edge: the band's two branches lie 31 meV apart. The edge lies 0.032 Å⁻¹ from the zone-boundary point k = (0, 0, 0.5), where time reversal makes them meet, and 8.4 meV lower than the band there. Near that point they part by 2αk, with a linear coefficient α of 0.49 eV Å along [1 0 0], 0.11 along [0 1 0], and next to nothing at right angles to both. The spins keep mostly to one axis, along [0 1 0]. Their component along it makes up 95% of their squared length, with each direction of k weighted by its splitting squared. Rashba's pattern makes up 28% of the spins' squared length, with the same weights."]}, "run_times": {"this_property": ["r²SCAN single point, 2 runs (8 atoms): 22 s (48 k-points) and 35 s (200 k-points) on 4 vCPUs (Intel Xeon).", "r²SCAN single point with band energies, 2 runs (8 atoms, 48 k-points): 35 s (bands at 17 k-points) and 69 s (bands at 77 k-points) on 4 vCPUs (Intel Xeon).", "r²SCAN+SOC single point with band energies (8 atoms, 48 k-points, with a search for the band edges over many further k-points): 5.2 min on 16 vCPUs (Intel Xeon).", "Together these used 94 vCPU-minutes."]}}